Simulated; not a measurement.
{"material": "amorphous Si₉₂B₈ oxynitride with 92% N", "family": "silicate glasses and oxynitrides", "design": {"base": "Si", "second": "B", "second_percent": 8, "third": null, "third_percent": 0, "fourth": null, "fourth_percent": 0, "nitrogen": 92}, "nominal_atomic_percent": {"B": 3.42, "N": 52.73, "O": 4.58, "Si": 39.27}, "method": "One cell of this glass, which learned potentials quenched from the melt and DFT then relaxed. One cell's values scatter about the glass's. Springs kept the hot anions from pairing. So fast a quench leaves more disorder than a real glass has, and the composition may really crystallise or unmix. VASP then calculated the cells in r²SCAN+rVV10 at one k-point, without spin. A learned potential proposes how the ions follow a strain or a field, and directions in which it slides are pinned. That can leave one cell's modulus a fifth too high. The moduli are Voigt's averages, an upper bound. Neighbours are counted within 1.32 times the cation's usual distance to its three nearest anions, and their means are over the cations. The mean bond length averages each kind of bond's median. The formation energy is from the elements' crystals and molecules, with no correction. The electrons' responses are plain r²SCAN's. The spectrum is of independent electrons on a finer mesh, with the empty bands raised by HSE06's shift. Tauc's line is fitted where α is 30,000 to 200,000 per cm, and no gap is given where it ends well below the cells' lowest transitions. The index is at 633 nm, from ε∞ in a finite field, with that spectrum's dispersion.", "check_against_measurements": {"summary": "Against measurements on dense films and bulk glasses of oxides and oxynitrides, this method's mean error, and its root-mean-square error in a change, were: density 1% low and 5% (45 cases); Young's modulus 18% low and 21% (29 cases); index 1% high and 3% (34 cases); dielectric constant κ 3% low and 37% (76 cases); Tauc gap 13% low and 23% (31 cases, and 1 with no value). Over amorphous materials of all sorts, they were 1% high and 2% for 50 bond lengths, and 1% high and 13% for 53 coordination numbers. No formation energy or thermal conductivity was compared.", "properties": {"density": {"bar": "met", "least_change_taken_as_resolved": "12%"}, "Young's modulus": {"bar": "missed, with an error in a change of 21% (23% among films), against a bar of 11% and 64% for predicting no change", "least_change_taken_as_resolved": "26%"}, "refractive index": {"bar": "missed, with an error in a change of 4.1% among films, against a bar of 3.5% and 19% for predicting no change", "least_change_taken_as_resolved": "7%"}, "dielectric constant κ": {"bar": "missed, with an error in a change of 37% (45% among films), against a bar of 15% and 90% for predicting no change", "least_change_taken_as_resolved": "45%"}, "Tauc gap": {"bar": "missed, with an error in a change of 23%, against a bar of 9% and 39% for predicting no change", "least_change_taken_as_resolved": "26%"}, "mean bond length": {"bar": "missed, with an error in a change of 2.7% among films, against a bar of 2% and 22% for predicting no change", "least_change_taken_as_resolved": "4%"}, "mean coordination number": {"bar": "missed, with an error in a change of 13% (15% among films), against a bar of 10% and 69% for predicting no change", "least_change_taken_as_resolved": "17%"}}}, "atoms_in_the_cell": {"B": 3, "N": 53, "O": 5, "Si": 40}, "density_g_per_cm3": 3.026, "youngs_modulus_gpa": 246.532, "mean_coordination": 3.907, "mean_bond_length_angstrom": 1.718, "formation_energy_ev_per_atom": -1.189, "static_dielectric_constant": 8.072, "refractive_index": 2.017, "tauc_gap_ev": 3.824, "bulk_modulus_gpa": 164.792, "shear_modulus_gpa": 98.56, "electronic_dielectric_constant": 3.949, "hse06_gap_between_levels_at_gamma_ev": 3.34, "failures": [], "structure_from_the_learned_potential": {"cubic_cell_side_angstrom": 10.284, "positions_angstrom": {"B": [[8.757, 5.154, 2.609], [4.335, 4.964, 0.216], [7.124, 3.703, 1.507]], "N": [[0.921, 6.018, 4.812], [8.777, 7.642, 4.457], [9.958, 3.215, 0.875], [8.951, 6.118, 9.383], [9.118, 0.734, 0.027], [5.997, 5.667, 5.359], [4.46, 3.722, 4.074], [7.399, 4.834, 2.411], [2.973, 0.57, 4.187], [1.891, 8.295, 3.365], [1.172, 7.172, 0.564], [2.066, 8.429, 5.865], [5.227, 8.677, 0.444], [5.946, 7.142, 2.862], [9.442, 2.424, 5.88], [5.804, 1.188, 10.141], [6.011, 8.417, 5.387], [3.763, 6.434, 4.667], [1.711, 3.292, 5.007], [5.226, 2.153, 7.587], [9.66, 4.09, 3.461], [1.159, 1.941, 2.71], [4.445, 10.109, 6.219], [9.572, 0.547, 7.494], [6.163, 2.807, 1.954], [2.451, 1.771, 7.096], [7.599, 7.375, 7.014], [8.668, 1.321, 2.744], [2.022, 6.765, 8.094], [7.31, 2.883, 4.53], [1.07, 9.434, 8.723], [10.074, 7.597, 6.925], [6.552, 4.9, 7.985], [4.584, 4.981, 1.67], [8.116, 10.212, 5.254], [10.058, 3.138, 8.714], [6.396, 6.278, 0.157], [9.239, 6.433, 2.075], [7.568, 3.767, 0.148], [3.689, 0.011, 8.85], [7.54, 9.129, 2.161], [3.831, 6.2, 9.954], [1.815, 1.77, 10.101], [6.281, 9.931, 8.222], [7.817, 2.257, 8.415], [8.686, 5.182, 5.883], [4.681, 3.772, 9.766], [3.872, 4.328, 6.794], [3.635, 2.388, 1.718], [5.825, 1.092, 3.969], [2.231, 9.95, 1.05], [0.622, 0.395, 4.87], [9.969, 9.038, 1.961]], "O": [[4.726, 9.285, 3.158], [8.844, 8.665, 9.161], [1.725, 4.653, 9.941], [5.039, 7.739, 8.106], [2.131, 4.628, 2.756]], "Si": [[2.168, 6.242, 9.609], [5.399, 7.07, 4.5], [8.896, 7.414, 8.138], [9.58, 0.648, 5.832], [2.232, 1.395, 1.46], [3.898, 0.987, 7.396], [1.86, 9.548, 4.601], [0.936, 3.227, 9.925], [9.724, 10.034, 8.962], [6.073, 5.835, 1.825], [2.616, 3.224, 6.447], [3.615, 3.925, 2.568], [9.267, 2.243, 7.561], [2.163, 0.107, 9.605], [8.787, 2.591, 9.902], [7.722, 8.509, 5.525], [6.453, 1.347, 8.472], [5.049, 2.461, 0.667], [5.095, 3.806, 8.054], [7.382, 5.197, 9.533], [8.792, 10.284, 1.571], [9.729, 6.584, 5.543], [8.818, 8.016, 2.76], [1.673, 1.654, 4.326], [1.362, 8.609, 1.731], [5.183, 9.978, 9.635], [5.117, 7.255, 9.699], [5.843, 8.699, 2.1], [8.693, 3.687, 5.028], [1.384, 8.119, 7.466], [9.882, 2.537, 2.396], [9.872, 6.588, 0.491], [1.075, 4.547, 3.985], [7.15, 5.736, 6.584], [5.459, 8.966, 7.03], [2.224, 7.175, 4.667], [4.454, 4.965, 5.295], [4.592, 0.056, 4.458], [5.833, 2.774, 3.666], [7.531, 1.135, 4.139]]}}, "structure_relaxed_by_dft": {"cubic_cell_side_angstrom": 10.277, "positions_angstrom": {"B": [[8.751, 5.159, 2.599], [4.338, 4.968, 0.216], [7.126, 3.672, 1.526]], "N": [[0.913, 6.022, 4.799], [8.763, 7.631, 4.442], [9.949, 3.225, 0.877], [8.931, 6.115, 9.365], [9.098, 0.736, 0.03], [5.988, 5.66, 5.356], [4.448, 3.712, 4.083], [7.401, 4.816, 2.409], [2.978, 0.567, 4.191], [1.898, 8.289, 3.359], [1.181, 7.17, 0.564], [2.061, 8.416, 5.861], [5.233, 8.672, 0.444], [5.958, 7.14, 2.863], [9.442, 2.421, 5.865], [5.808, 1.196, 10.123], [6.002, 8.417, 5.372], [3.759, 6.427, 4.655], [1.705, 3.302, 5.011], [5.218, 2.156, 7.574], [9.661, 4.091, 3.462], [1.165, 1.955, 2.719], [4.438, 10.088, 6.22], [9.595, 0.564, 7.495], [6.147, 2.792, 1.962], [2.446, 1.756, 7.062], [7.577, 7.366, 6.996], [8.67, 1.328, 2.752], [1.962, 6.726, 8.081], [7.309, 2.888, 4.53], [1.07, 9.418, 8.726], [10.045, 7.616, 6.908], [6.547, 4.88, 7.979], [4.579, 4.987, 1.672], [8.121, 10.201, 5.267], [10.054, 3.152, 8.711], [6.382, 6.26, 0.153], [9.242, 6.421, 2.06], [7.557, 3.739, 0.155], [3.686, 0.017, 8.852], [7.54, 9.133, 2.165], [3.829, 6.2, 9.94], [1.804, 1.772, 10.104], [6.279, 9.928, 8.211], [7.82, 2.255, 8.392], [8.681, 5.182, 5.876], [4.666, 3.775, 9.758], [3.86, 4.328, 6.801], [3.629, 2.394, 1.716], [5.832, 1.089, 4.011], [2.227, 9.946, 1.051], [0.624, 0.391, 4.854], [9.967, 9.029, 1.952]], "O": [[4.728, 9.29, 3.141], [8.826, 8.667, 9.139], [1.728, 4.658, 9.965], [5.036, 7.738, 8.107], [2.133, 4.63, 2.759]], "Si": [[2.169, 6.241, 9.604], [5.398, 7.063, 4.495], [8.874, 7.406, 8.128], [9.59, 0.642, 5.834], [2.233, 1.396, 1.471], [3.891, 0.981, 7.387], [1.862, 9.539, 4.597], [0.934, 3.238, 9.927], [9.717, 10.03, 8.961], [6.074, 5.825, 1.829], [2.597, 3.23, 6.456], [3.616, 3.93, 2.569], [9.272, 2.257, 7.549], [2.162, 0.11, 9.602], [8.78, 2.582, 9.896], [7.719, 8.503, 5.514], [6.453, 1.355, 8.452], [5.046, 2.468, 0.663], [5.079, 3.806, 8.049], [7.378, 5.175, 9.526], [8.793, 0.004, 1.581], [9.718, 6.588, 5.532], [8.816, 8.002, 2.746], [1.682, 1.659, 4.335], [1.368, 8.594, 1.723], [5.188, 9.975, 9.628], [5.114, 7.251, 9.697], [5.848, 8.694, 2.097], [8.694, 3.69, 5.017], [1.37, 8.103, 7.459], [9.88, 2.547, 2.4], [9.878, 6.561, 0.476], [1.072, 4.545, 3.985], [7.142, 5.722, 6.58], [5.461, 8.955, 7.027], [2.22, 7.167, 4.655], [4.444, 4.957, 5.3], [4.595, 0.044, 4.461], [5.824, 2.767, 3.675], [7.538, 1.139, 4.152]]}}, "run_times": ["melt and quench on the learned potential PET-MAD-S 1.6, 6 runs (98 to 101 atoms): 3,693 to 3,912 s each on 4 vCPUs (AMD EPYC).", "r²SCAN+rVV10 relaxation in VASP, 6 runs (98 to 101 atoms): 183 to 563 s each on 16 vCPUs (AMD EPYC, Intel Xeon).", "r²SCAN response to a field in VASP, 4 runs (98 to 101 atoms): 430 to 2,833 s each on 16 vCPUs (AMD EPYC, Intel Xeon).", "r²SCAN+rVV10 force constants in VASP, 4 runs (98 to 101 atoms): 378 to 802 s each on 16 vCPUs (AMD EPYC, Intel Xeon).", "r²SCAN+rVV10 elastic constants in VASP, 6 runs (98 to 101 atoms): 443 to 3,295 s each on 16 vCPUs (AMD EPYC, Intel Xeon).", "HSE06 levels in VASP, 4 runs (98 to 101 atoms): 60 to 105 s each on 16 vCPUs (AMD EPYC, Intel Xeon).", "r²SCAN optical spectrum in VASP, 4 runs (98 to 101 atoms): 206 to 462 s each on 16 vCPUs (AMD EPYC, Intel Xeon)."]}